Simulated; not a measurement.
{"formula": "Ba6RhP2Cl3", "space_group": "C2/m", "property": "refractive index and optical absorption", "method": {"name": "r²SCAN+rVV10 by independent particles, moved to HSE06's gap, without excitons, local fields, phonons or spin–orbit coupling", "program": "dft", "known_error": "In our tests on 54 crystals with direct gaps over 1.2 eV, it missed the refractive index measured below the gap by 3% on average, while Abbe numbers were about a quarter too high, and absorption near the edge was often only half the measured."}, "notes": ["The onsets share the error of HSE06's gap. In our tests on 13 compounds of Ru, Rh or Os without moments, to which it gave under 2.3 eV, HSE06's gap was always wider than the measured one, by 0.35 eV on average.", "Coordinates of k are in the reciprocal axes of the conventional cell.", "The remaining notes are on the crystal's structure and ground state.", "In our tests on compounds of Rh, Ir, Pd, Pt or Au with oxygen or a halogen, the gap in r²SCAN+rVV10 was typically 30 to 50% narrower than HSE06's, which may itself be too wide."], "caution": "Some of these results are doubtful; see the notes after them.", "structure": {"cell": {"a": 7.916, "b": 13.711, "c": 7.948, "beta": 109.4}, "sites": [["Ba", "4i", 0.2504, 0, 0.7789], ["Ba", "8j", 0.2364, 0.1623, 0.2223], ["Rh", "2a", 0, 0, 0], ["P", "4g", 0, 0.3333, 0], ["Cl", "2d", 0, 0.5, 0.5], ["Cl", "4h", 0, 0.1678, 0.5]], "relaxed_in": "r²SCAN+rVV10", "starting_structure": "a calculated one from the Alexandria database"}, "values": {"refractive_index_at_long_wavelengths": 2.58, "electronic_permittivity": 6.66, "refractive_index_at_589_nm": 3.6, "refractive_index_at_589_nm_by_polarisation": {"perpendicular to the ab plane": 3.26, "along a": 3.67, "along b": 3.84}, "birefringence_at_long_wavelengths": 0.105, "birefringence_at_589_nm": 0.586, "abbe_number": null, "onset_of_direct_absorption_at_1_per_μm_eV": 2.05, "onset_above_band_gap_eV": 0.03, "onset_of_direct_absorption_at_10_per_μm_eV": 2.23, "direct_absorption_at_589_nm_per_μm": 4.7, "efficiency_of_an_ideal_solar_cell_0.5_μm_thick_by_direct_absorption_percent": 21.4}, "ground_state": {"method": "r²SCAN+rVV10", "program": "dft", "energy_above_hull_meV_per_atom": 0, "magnetic_order": "none"}, "notes_on_the_results": {"notes": ["Every transition is moved up by 0.24 eV, which makes the least direct gap 2.03 eV, as in HSE06. That is also its band gap, to within 0.02 eV.", "The transition across r²SCAN+rVV10's least direct gap, at the zone-boundary point k = (0, 1, 0.5), is weak: its Kane energy 2|p|²/m is 0.10 eV, as a mean over polarisations. The first transition at that point whose mean Kane energy is 1 eV or more lies 1.15 eV higher.", "The polarisations' onsets lie close together: their spread, from where one reaches 1 per μm to where all do, is 0.05 eV.", "Up to 9 eV, the mean ε₂, smoothed by 0.1 eV, has peaks of 11 at 2.7 eV and 5.1 at 5.0 eV.", "Light of 589 nm lies above the direct gap, so the index there is the real part of a complex one, which we haven't tested and which can change fast with the wavelength. The mean index rises by 0.4286 from 656 to 486 nm, for an Abbe number of 6.1, which doesn't count, since the crystal absorbs at or near those wavelengths.", "Sunlight (AM1.5G) offers 14.3 mA/cm² above the band gap of 2.01 eV, of which a film 500 nm thick on a mirror, with no reflection at its front, absorbs 13.6. With only the radiative loss of a perfect absorber with that gap, a film's efficiency would be 21.4%."]}, "run_times": {"this_property": ["HSE06 single point with band energies (12 atoms, 3×3×3 k-mesh, bands at 10 k-points): 31 s on 16 vCPUs (Intel Xeon).", "r²SCAN+rVV10 single point with independent-particle optics (12 atoms, 36 k-points, 159 bands, k·p interpolation between the k-points): 2.3 min on 4 vCPUs (Intel Xeon).", "r²SCAN+rVV10 single point with independent-particle optics (12 atoms, 36 k-points, 1 k-point for the optics, 60 empty bands): 58 s on 4 vCPUs (Intel Xeon).", "Together these used 21 vCPU-minutes."]}}